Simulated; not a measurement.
{"formula": "Mn3Pt7", "space_group": "C2/m", "property": "electric field gradients and quadrupole couplings", "method": {"name": "r²SCAN", "program": "dft", "known_error": "These runs use the DFT code's usual PAW data, as the ground state did."}, "notes": ["The gradients are for atoms at rest. Vzz is the tensor's principal value of largest size. A coupling is the size of eQVzz/h, for the isotope's tabulated quadrupole moment Q (Stone, IAEA, INDC(NDS)-0833, 2021). A site's number counts its element's sites in the structure's order.", "Spin–orbit coupling is left out, which can move the gradients at and beside Pt. In our tests it moved some heavy elements' by next to nothing, and Bi's in Bi₂Se₃ by over half.", "The gradients are those of the magnetic state, whose order, uneven filling of the orbitals or slight distortion can give a site a gradient or an asymmetry that the structure's symmetry forbids. Where it makes a site's atoms differ, the largest is given. An NQR line leaves out the hyperfine field of that order, which would split it.", "The remaining notes are on the crystal's structure and ground state.", "r²SCAN can give a metal moments that are too large, or that the real one lacks, and can choose the wrong order."], "caution": "Some of these results are doubtful; see the notes after them.", "values": {"sites": {"Mn1": {"Vzz_1e21_V_per_m2": -0.71, "asymmetry": 0.04, "isotope": "55Mn", "quadrupole_coupling_size_MHz": 5.66, "highest_NQR_line_MHz": 1.7}, "Mn2": {"Vzz_1e21_V_per_m2": -1.23, "asymmetry": 0.26, "isotope": "55Mn", "quadrupole_coupling_size_MHz": 9.81, "highest_NQR_line_MHz": 2.9}, "Pt1": {"Vzz_1e21_V_per_m2": 3.82, "asymmetry": 0.92, "Vzz_axis": "towards a neighbouring Mn"}, "Pt2": {"Vzz_1e21_V_per_m2": 6.91, "asymmetry": 0.02, "Vzz_axis": "at 48° to its shortest bond (to Mn)"}, "Pt3": {"Vzz_1e21_V_per_m2": -6.2, "asymmetry": 0.63, "Vzz_axis": "at 82° to its shortest bond (to Mn)"}, "Pt4": {"Vzz_1e21_V_per_m2": -4.58, "asymmetry": 0.55, "Vzz_axis": "at 33° to its shortest bond (to Pt)"}}}, "structure": {"cell": {"a": 14.162, "b": 3.913, "c": 5.518, "beta": 102.01}, "sites": [["Mn", "2a", 0, 0, 0], ["Mn", "4i", 0.1982, 0, 0.6058], ["Pt", "2c", 0, 0, 0.5], ["Pt", "4i", 0.2011, 0, 0.1067], ["Pt", "4i", 0.3967, 0, 0.695], ["Pt", "4i", 0.4007, 0, 0.1978]], "relaxed_in": "r²SCAN", "starting_structure": "a calculated one from the Alexandria database"}, "ground_state": {"method": "r²SCAN", "program": "dft", "energy_above_hull_meV_per_atom": 21, "magnetic_order": "antiferromagnetic"}, "notes_on_the_results": {"notes": ["By Löwdin's projections in the DFT code, Pt2's d orbitals hold 9.06 electrons, and dxy + dx²−y² − (dxz + dyz)/2 − dz² is −0.06, with z along the axis of Vzz; Pt3's d orbitals hold 9.05 electrons, and dxy + dx²−y² − (dxz + dyz)/2 − dz² is +0.09, with z along the axis of Vzz; Pt4's d orbitals hold 9.04 electrons, and dxy + dx²−y² − (dxz + dyz)/2 − dz² is +0.09, with z along the axis of Vzz. These counts move charge from anions to cations, so they compare only between sites with like neighbours, and to about 0.03 electron. A positive imbalance makes Vzz more positive, but uneven p orbitals, which aren't counted, often outweigh it.", "The gradient at Pt1, Pt2, Pt3 and Pt4 is what is left of large parts that cancel.", "At Mn1 and Mn2, a coarser mesh of k-points may change the gradient by up to a quarter, or by 0.04 × 10²¹ V/m² where it is small.", "We haven't compared a gradient at Pt1, Pt2, Pt3 and Pt4 with measurement, so the known error doesn't cover it.", "Where the asymmetry is near 1, Vzz's sign and axis say little."]}, "run_times": {"this_property": ["r²SCAN single point with electric field gradients (20 atoms, 750 k-points, spin-polarised): 6.5 min on 16 vCPUs (Intel Xeon).", "r²SCAN single point with electric field gradients on a coarser k-mesh as a check (20 atoms, 324 k-points, spin-polarised): 2.5 min on 16 vCPUs (Intel Xeon).", "r²SCAN single point (20 atoms, 324 k-points, spin-polarised): 2.5 min on 16 vCPUs (AMD EPYC).", "Together these used 3.1 vCPU-hours."]}}